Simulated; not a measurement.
{"formula": "V2Se3", "space_group": "P1", "property": "effective masses", "method": {"name": "r²SCAN without spin–orbit coupling or phonons, as the bare bands' conductivity masses, averaged over each edge's carriers at 300 K", "program": "The DFT code and BoltzTraP2 26.3.1"}, "notes": ["A carrier's mass is the harmonic mean over directions.", "The distance to the next band is the least at one k-point, among the states within 0.1 eV of the edge.", "A density-of-states mass is that of one band with both spins which would hold as many carriers.", "The moments are held in their order, which a real crystal may have lost at 300 K. Another order, even of nearly the same energy, can halve or double a heavy mass.", "Coordinates of k are in the reciprocal axes of the conventional cell.", "The remaining notes are on the crystal's structure and ground state.", "r²SCAN can choose the wrong magnetic order, or give one to a crystal that really has none."], "caution": "Some of these results are doubtful; see the notes after them.", "structure": {"cell": {"a": 6.265, "b": 6.244, "c": 6.585, "alpha": 99.57, "beta": 102.77, "gamma": 118.08}, "sites": [["V", "1a", 0, 0, 0], ["V", "1a", 0.1214, 0.8119, 0.5112], ["V", "1a", 0.2785, 0.6845, -0.0305], ["V", "1a", 0.5907, 0.2933, 0.0326], ["Se", "1a", 0.0554, 0.4278, 0.2136], ["Se", "1a", 0.2114, 0.2447, 0.7599], ["Se", "1a", 0.392, 0.0734, 0.2671], ["Se", "1a", 0.5509, 0.9291, 0.7657], ["Se", "1a", 0.7265, 0.7437, 0.2139], ["Se", "1a", 0.864, 0.5864, 0.7277]], "relaxed_in": "r²SCAN", "starting_structure": "a calculated one from the Alexandria database"}, "values": {"electron_mass_mₑ": 3.2, "electron_masses_by_direction_mₑ": {"at 21° from [01−1]": 1.8, "at 20° from the normal to the bc plane": 4.5, "at 13° from [011]": 6.4}, "electron_density_of_states_mass_mₑ": 3.1, "effective_density_of_conduction_states_at_300_K_per_cm3": 1.3e+20, "conduction_bottom_at": "near k = (0.16, 0.15, 0.25)", "distance_to_the_next_conduction_band_of_its_spin_eV": 0.06, "distance_to_the_conduction_bottom_of_the_other_spin_eV": 0.53, "hole_mass_mₑ": 4.7, "hole_masses_by_direction_mₑ": {"at 21° from the normal to the ab plane": 3.2, "at 22° from the normal to the bc plane": 5.3, "at 19° from [1−11]": 7.2}, "hole_density_of_states_mass_mₑ": 4.2, "effective_density_of_valence_states_at_300_K_per_cm3": 2.2e+20, "valence_top_at": "zone-boundary point k = (−0.5, 0.5, 0.5)", "distance_to_the_next_valence_band_of_its_spin_eV": 0.06, "distance_to_the_valence_top_of_the_other_spin_eV": 0.35}, "ground_state": {"method": "r²SCAN", "program": "dft", "energy_above_hull_meV_per_atom": 78, "magnetic_order": "ferromagnetic"}, "notes_on_the_results": {"notes": ["HSE06 puts the conduction bottom at zone-boundary point k = (0, 0, 0.5), so the electrons' masses may differ from these.", "HSE06 puts the valence top at Γ, so the holes' masses may differ from these.", "The gap of these bands, 0.33 eV, is well under HSE06's, 1.03, but HSE06 can overstate the gaps of such compounds, so either may be the nearer.", "The real crystal may be a metal, without these band edges.", "The remaining notes are on the crystal's structure and ground state.", "The crystal's relaxation moved far from the starting structure.", "Another structure of this formula, one built by analogy in space group P-1, lies 74 meV per atom below the crystal.", "Without a U, the gap in r²SCAN of a compound with moments on an open d shell can be several times too narrow."], "on_the_method": {"known_error": "We have no test on magnets or on bands as narrow as its electrons' and holes', whose masses depend strongly on the functional, and whose real carriers often hop as small polarons."}}, "run_times": {"this_property": ["r²SCAN single point with band energies, 6 runs (10 atoms, 210 k-points, spin-polarised): from 32 s (bands at 1 k-point) to 79 s (bands at 320 k-points) on 16 vCPUs (AMD EPYC), summing to 6.0 min.", "BoltzTraP2, band interpolation and Boltzmann transport (10 atoms, 11 bands, 653 irreducible k-points): 11 s on 4 vCPUs (Intel Xeon).", "Together these used 96 vCPU-minutes."]}}